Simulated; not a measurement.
{"formula": "Y2Ni2Au", "space_group": "P4/mbm", "property": "optical response and colour of a metal", "method": {"name": "r²SCAN", "program": "dft", "known_error": "In our tests on 21 metals, its reflectance near 633 nm missed the measured one by 4 percentage points in the median, but by 19 to 28 in copper, TiN and AuAl₂, and in an earlier test by 38 in VN."}, "notes": ["The spectrum is that of independent particles, without local fields or spin–orbit coupling. The free electrons' damping isn't calculated, but taken as 0.1 eV. The transitions between bands are smeared by 0.1 eV, and their lifetimes, which would smooth peaks and dips, are left out.", "A reflectance is a flat surface's at normal incidence, and the colour is that of its mirror reflection in daylight. They and ε are means over polarisations. The film is free-standing and has that mean ε, and the sunlight is AM1.5G. The sphere is far smaller than the wavelength, and a value for a range is a mean over photon energy.", "r²SCAN puts the filled d bands of Au too high, so any transitions from them begin too low, in a true metal by some tenths of an eV.", "The lowest plasmon is taken as the first energy at which ε₁ rises through zero with an ε₂ under 2, or under 5 if that zero is sharp. The strongest peak of energy loss can lie far higher. Over 8 eV ε₁ often grazes zero, so the plasmon can be many eV wide, and another zero could have counted. Its energy hasn't been tested against measurement."], "caution": "The crystal's structure or ground state is in some doubt; see the notes after the results.", "structure": {"cell": {"a": 7.149, "c": 3.677}, "sites": [["Y", "4g", 0.1808, 0.6808, 0], ["Ni", "4h", 0.3831, 0.8831, 0.5], ["Au", "2b", 0, 0, 0.5]], "relaxed_in": "r²SCAN", "starting_structure": "a calculated one from the Alexandria database"}, "values": {"unscreened_plasma_energy_of_free_electrons_eV": 4.19, "least_unscreened_plasma_energy_over_polarisations_eV": 4.02, "polarisation_of_plasmon_and_onset": "along c", "lowest_plasmon_eV": 11.17, "interband_onset_eV": null, "reflectance_percent": {"450 nm": 55, "550 nm": 58, "633 nm": 59, "650 nm": 59}, "permittivity_at_633_nm": {"ε1": -5.2, "ε2": 19}, "interband_ε2": {"0.5 eV": 70, "0.75 eV": 44, "1 eV": 31, "1.25 eV": 26, "1.5 eV": 25, "2 eV": 19, "3 eV": 9.6, "5 eV": 4.9}, "plasmonic_quality_−ε1/ε2_at_633_nm": 0.27, "colour_CIELAB": {"L*": 81, "a*": 0, "b*": 2, "C*": 2}, "sunlight_absorbed_by_an_opaque_piece_percent": 38, "daylight_through_a_10_nm_film_percent": 25, "width_of_hyperbolic_range_eV": 0.0, "absorption_of_a_small_sphere_in_water_um2_per_um3": {"400 to 700 nm": 19, "700 to 1350 nm": 5.4}, "mean_interband_ε2_from_800_to_2500_nm": 36}, "ground_state": {"method": "r²SCAN", "program": "dft", "energy_above_hull_meV_per_atom": 60, "magnetic_order": "none"}, "notes_on_the_results": {"notes": ["The free electrons' plasma energy is 4.19 eV (4.0 across c and 4.5 along c). The plasmon is given for light polarised along c, where the crystal conducts best. That polarisation's ε₁ first rises through zero at 1.18 eV, but with an ε₂ of 25 that is too damped to count as a plasmon. The lowest zero that is sharp, or has little loss, is the plasmon at 11.17 eV.", "Up to 8 eV, the mean ε₂ of the transitions between bands has a local peak of 5.9 at 5.9 eV. For light polarised along c, the ε₂ of the transitions between bands is already over 1 at 0.3 eV, the lowest energy that is looked at, so no onset is given. A clear window, in which it stays under 1 just above the plasmon, is looked for only where the plasmon lies under 5 eV.", "Between 0.5 and 5 eV, a small sphere of it in water absorbs with its most prominent peak at 4.56 eV, where its cross-section for each volume is 84 μm² per μm³ and ε is −1.7 + 4.6i for the polarisation that absorbs most. The sphere's plasmon needs ε₁ near −3.5 and a small ε₂.", "From 5.27 eV to 6.02 eV, ε₁ is negative for one polarisation and positive for another, and that is the widest of several such stretches. But to count as hyperbolic it has to be larger in size than ε₂ in both, and no such range is 0.05 eV wide. Within that stretch it comes nearest at 5.48 eV, where ε is 0.80 + 5.0i across c and −1.4 + 7.3i along c.", "The remaining notes are on the crystal's structure and ground state.", "Another structure of this formula, one from Alexandria in space group Cmmm, lies 43 meV per atom below the crystal."]}, "run_times": {"this_property": ["r²SCAN single point with independent-particle optics (10 atoms, 300 k-points, 150-point k-mesh for the optics, 175 bands, k·p interpolation between the k-points): 62 s on 4 vCPUs (AMD EPYC)."]}}